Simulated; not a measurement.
{"formula": "MgHgTe2", "space_group": "I-42d", "property": "point defect", "of": {"defect": "Li on Hg's site"}, "method": {"name": "HSE06 supercell at one k-point, with the atoms held where r²SCAN+rVV10 left them after a search in PBEsol, and corrected for its size", "program": "VASP 6.6.1, with our DFT code for the band gap and the permittivities, and pydefect 0.10.1 for the correction", "known_error": "Only two deep acceptors' levels were checked, which were 0.06 and 0.13 eV deeper than measured; it binds localised holes less deeply than our study in r²SCAN, by up to 2 eV in the widest gaps."}, "notes": ["Charges from +1 to −1 were calculated, in a supercell of 48 atoms whose images lie 12.1 Å apart. There, at one mean-value k-point, away from Γ, VASP relaxed ten defect structures with PBEsol, and then, with r²SCAN+rVV10, the best at each charge that the defect held. A relaxation stops, often at its first step in the second functional, once it is predicted to gain under 4 meV more in the first or 8 meV in the second, and that gain is counted. One that runs out of steps may have up to 50 meV left. The size correction (after Kumagai and Oba) uses a static permittivity of 12.3 to 13.8 by axis.", "This Li has no valence electron left to give once the defect's charge is −1, so at +1 the further holes are on the host's atoms. Only the nearest neighbours are listed, so longer bonds may be left out.", "The remaining notes are on the crystal's structure and ground state.", "The gap in r²SCAN+rVV10 is typically 20 to 30% too narrow, by our tests.", "With spin–orbit coupling a gap in r²SCAN+rVV10 is usually too narrow, so it needn't be nearer the real one than the gap without."], "caution": "Some of these results are doubtful; see the notes after them.", "values": {"host_band_gap_eV": 1.63, "stable_charges": [1, -1], "further_charges_may_be_stable": true, "transition_levels": [{"charges": "+1/-1", "above_valence_band_eV": 0.11, "below_conduction_band_eV": 1.52}]}, "structure": {"cell": {"a": 6.464, "c": 13.029}, "sites": [["Mg", "4a", 0, 0, 0], ["Hg", "4b", 0, 0, 0.5], ["Te", "8d", 0.2431, 0.25, 0.125]], "relaxed_in": "r²SCAN+rVV10", "starting_structure": "a calculated one from the Alexandria database"}, "ground_state": {"method": "r²SCAN+rVV10", "program": "our DFT code", "energy_above_hull_meV_per_atom": 15, "magnetic_order": "none"}, "notes_on_the_results": {"notes": ["VASP then ran HSE06 on three of the defect's structures and on the perfect cell, with the atoms held. Those are the states that were stable in r²SCAN or might become so, and the hybrid hasn't tested any other charge. The valence-band top is the perfect cell's highest level, moved by r²SCAN's step from its k-point to the true top, and the gap of 1.6 eV is HSE06's by our DFT code. These values leave out spin–orbit coupling, which narrows the ground state's gap by 0.24 eV.", "As the Fermi level rises through the gap, the defect's charge goes from +1 to −1. (+1/−1) lies 0.11 eV above the valence-band top and 1.52 eV below the conduction-band bottom. It takes more than one electron at once, but there the charge 0 lies 0.06 eV higher by a hydrogen-like estimate, so near that a negative U isn't shown.", "Counting from the valence-band top, the study from r²SCAN+rVV10's energies, in the same gap, has (0/−1) at 0.08 eV. That study's energy at a charge of 0 isn't plain r²SCAN's, whose self-interaction tends to spread a carrier. The trapped hole's energy is taken from its orbital, as calculated in the same structure without that carrier.", "At a charge of −1, it has 4 Te at 2.74 Å, where Hg had 4 Te at 2.83 Å. At a charge of +1, it has 4 Te at 2.63 to 2.79 Å, where Hg had 4 Te at 2.83 Å, and lies 0.6 Å off the site, and 2 Te atoms have moved 0.9 to 1.0 Å off their sites, and two Te have formed a bond of 2.82 Å.", "No starting structure put a second hole into the first one's distortion, so a state with two may lie lower than any here, which would deepen its level or add one.", "A charge of 0 came out stable in r²SCAN, and here its energy is only an estimate, so the level that skips it may be false.", "The level (+1/−1) lies so near the valence-band top that the charge +1 may not be stable.", "Another form of this crystal is 3 meV per atom lower, so this one may be unstable to a distortion that this supercell can't hold."]}, "run_times": {"this_property": ["Our DFT code, r²SCAN single point, 2 runs (8 atoms): 9 s (32 k-points) and 13 s (147 k-points) on 4 vCPUs (AMD EPYC).", "Our DFT code, r²SCAN single point with band energies, 3 runs (8 atoms): from 9 s (32 k-points, bands at 3 k-points) to 14 s (75 k-points, bands at 4 k-points) on 4 vCPUs (AMD EPYC), summing to 36 s.", "Our DFT code, HSE06 single point (8 atoms, 75 k-points): 50 s on 16 vCPUs (AMD EPYC).", "Our DFT code, r²SCAN DFPT Γ-point phonons, permittivity and Born charges with their ground state (8 atoms, 75 k-points, further k-points of its own for the field's response): 32 s on 16 vCPUs (AMD EPYC).", "pydefect, finite-size charge corrections, 18 runs: 2 to 3 s each on 4 vCPUs, summing to 45 s.", "Its runs, timed or not, include those on the perfect crystal, and the semilocal search for the defect's structures."]}}